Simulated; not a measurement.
{"formula": "Ba3V2O8", "space_group": "R-3m", "property": "point defect", "of": {"defect": "Cl on O's site", "site": ["O", "6c", 0, 0, 0.3276]}, "method": {"name": "r²SCAN supercell at one k-point, searched from several starting structures in PBEsol, relaxed in VASP, given its energies by single points in our DFT code, corrected for its size, and set against HSE06's band edges", "program": "VASP 6.6.1 for the supercells' structures, with our DFT code for their energies, our DFT code for the band edges and the permittivity, and pydefect 0.10.1 for the correction", "known_error": "Twenty donors' levels were 0.15 eV from measured ones on average, but the seven deeper than 0.1 eV were 0.4 off and the worst 1.4; formation energies were 0.5 eV off for Schottky and Frenkel pairs, nearly all in halides, and a like calculation of neutral oxygen vacancies was 0.8 eV off. All those tests but the oxygen vacancies' had VASP's energies for the supercells, and not our DFT code's. The cells weren't relaxed again in our DFT code, which would usually change the energies only slightly. A capture's relaxation and emission peak are more sensitive to that."}, "notes": ["Charges from +1 to −1 were calculated, in a supercell of 52 atoms whose images lie 9.8 Å apart. There, at one mean-value k-point, away from Γ, VASP relaxed nine defect structures with PBEsol, and then, with r²SCAN, the best at each charge that the defect held. A relaxation stops, often at its first step in the second functional, once it is predicted to gain under 4 meV more in the first or 8 meV in the second, and that gain is counted. One that runs out of steps may have up to 50 meV left. The size correction (after Kumagai and Oba) uses a static permittivity of 10 to 24 by axis. Of two sites it is on the one that is lowest at a charge of +1, by 0.12 eV in PBEsol. Its other charges were started only there, and on another site its levels may differ.", "Each charge's spin was chosen in PBEsol, at a k-point that splits degenerate levels, so a higher one may be the true one. Only the nearest neighbours are listed, so longer bonds may be left out. In such a compound of V, HSE06's gap may be too wide as well as too narrow, and the levels' depths err with it. The edges' error also passes into the formation energies of charged states, and of those with a shallow or localised carrier.", "The remaining notes are on the crystal's structure and ground state.", "In our tests on thirteen oxides of pentavalent V, the gap in r²SCAN was from 13% narrower than the measured one to 30% wider, and more often wider."], "caution": "Some of these results are doubtful; see the notes after them.", "values": {"host_band_gap_eV": 5.38, "stable_charges": [1, 0], "further_charges_may_be_stable": true, "transition_levels": [{"charges": "+1/0", "above_valence_band_eV": 3.67, "below_conduction_band_eV": 1.71}], "formation_energy_with_fermi_level_at_valence_band_top_eV": {"+1": -1.49, "0": 2.19}, "formation_energy_with_fermi_level_in_mid_gap_eV": 1.2, "growth_for_these_energies": {"favours_the_defect": "most", "chemical_potentials_from_elements_at_0_K_eV": {"Cl": -3.93, "O": -4.45}, "in_equilibrium_with": ["solid Ba₈V₇O₂₂ from the Materials Project", "solid BaV₁₃O₁₈ from the Materials Project", "solid Ba₅V₃O₁₂Cl from the Materials Project"]}, "unpaired_electrons": {"+1": 0, "0": 1}, "capture_of_a_carrier": {"charge_before": 0, "captures": "hole", "zero_phonon_line_eV": 3.67, "relaxation_energy_eV": 1.05, "mean_phonon_energy_meV": 75, "huang_rhys_factor": 14.0, "classical_barrier_to_nonradiative_capture_eV": 1.64, "emission_peak_if_radiative_eV": 2.62, "emission_width_at_300_K_eV": 0.7}}, "structure": {"cell": {"a": 5.79, "c": 21.344}, "sites": [["Ba", "3a", 0, 0, 0], ["Ba", "6c", 0, 0, 0.2051], ["V", "6c", 0, 0, 0.4072], ["O", "6c", 0, 0, 0.3276], ["O", "18h", 0.161, 0.839, 0.5657]], "relaxed_in": "r²SCAN", "starting_structure": "a measured one from the Crystallography Open Database"}, "ground_state": {"method": "r²SCAN", "program": "our DFT code", "energy_above_hull_meV_per_atom": 0, "magnetic_order": "none"}, "notes_on_the_results": {"notes": ["Aligned by the mean electrostatic potential, HSE06's valence-band top lies 0.71 eV below r²SCAN's, and its conduction-band bottom 0.54 eV above r²SCAN's, whose gap is 4.14 eV with the supercell's settings. Unless it is said below, a deep level stays put while those edges move, so its depth changes by that edge's shift.", "The formation energies and levels are from single points in our DFT code with r²SCAN, at the same k-point, on the structures that VASP relaxed: the perfect cell's and the defect's at charges of +1, 0 and −1. The elements' energies are our DFT code's too, as the chemical potentials are. The structures, the spins, the orbitals that decide which states count and the relaxation that follows a capture are VASP's. So are r²SCAN's own gap and band edges above, and the energy by which the perfect crystal traps a carrier, which therefore compares only roughly with the energies here.", "At a charge of +1, it has 1 V at 2.16 Å and 1 Ba at 2.84 Å, where O had 1 V at 1.70 Å and 1 Ba at 2.62 Å. At a charge of 0, with one unpaired electron and 88% of the atoms' spin on one V, it has 1 V at 2.23 Å and 1 Ba at 2.84 Å, where O had 1 V at 1.70 Å and 1 Ba at 2.62 Å. At a charge of −1, with two unpaired electrons and 91% of the atoms' spin on one V, it has 1 V at 2.29 Å and 1 Ba at 2.85 Å, where O had 1 V at 1.70 Å and 1 Ba at 2.62 Å.", "At a charge of 0 the defect can capture a hole from the valence-band top, which frees 3.67 eV. The atoms then move, by 2.7 amu^½ Å in mass-weighted distance, and give 1.05 eV to phonons, so the emission peaks at 2.62 eV. Of that relaxation, 0.38 eV is the correction for the cell's size, mostly for the ions' polarisation beyond it. The motion and its forces are only those within the cell. By the forces that set off that motion, the phonons' mean energy is 75 meV, and so the Huang–Rhys factor is 14. That makes the band 0.66 eV wide at half its height in the cold, and 0.70 eV at 300 K. The two states' parabolas cross 1.6 eV up, which is the classical barrier to capture without light. Any error in HSE06's gap passes into these energies. Stiff modes rule the phonons' mean energy, so the Huang–Rhys factor is a lower bound. The hole is taken from its band's edge, though by this method it first traps itself in this crystal, by 0.68 eV, which would lower the zero-phonon line by as much. In our tests in GaN, this method's emission peaks were 0.15 to 0.9 eV too low.", "At a charge of −1, but for the move of the conduction-band bottom to HSE06's, electrons are bound hardly more deeply than in the perfect crystal, if at all, and may lie on the host. So that charge isn't counted. Whether a charge more negative than 0 is stable isn't known, since that turns on an energy that this method can't give.", "These numbers aren't settled, and are only for information. With the Fermi level at the valence-band top, the formation energy came out at 6.89 eV at a charge of −1. Counted from the valence-band top, the runs put the level (0/−1) at 4.71 eV.", "Cl₂ and O₂ are taken as no richer than at 1000 K and 1 bar, and all else is at 0 K. With the Fermi level less than 1.49 eV above the valence-band top its energy is below zero, so it would form until it had pushed the Fermi level back."]}, "run_times": {"this_property": ["Our DFT code, r²SCAN single point, 5 runs: from 11 s (52 atoms, 1 k-point) to 35 s (52 atoms, 1 k-point, spin-polarised) on 4 vCPUs (Intel Xeon), summing to 1.8 min.", "Our DFT code, HSE06 single point with band energies (13 atoms, 25 k-points, bands at 3 k-points): 24 s on 16 vCPUs (AMD EPYC).", "Our DFT code, r²SCAN single point with band energies (13 atoms, 108 k-points, bands at 4 k-points): 6 s on 4 vCPUs (AMD EPYC).", "Our DFT code, r²SCAN DFPT Γ-point phonons, permittivity and Born charges with their ground state (13 atoms, 4×4×4 k-mesh, 4×4×4 k-mesh for the density and further k-points of its own for the field's response): 41 s on 4 vCPUs (AMD EPYC 9R45).", "pydefect, finite-size charge corrections, 11 runs: 2 to 3 s each on 4 vCPUs (Intel Xeon), summing to 23 s.", "Its runs, timed or not, include those on the perfect crystal, and any on an element, but not those behind its hull of competing phases."]}}